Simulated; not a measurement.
{"series": "Ions by the loss of O from AsOBrₙ, in the gas", "what_changes": "the number of Br ligands, n", "about": "These values are gathered from the members' own records, and the series may have further members that aren't given here. A pair of members is compared in the methods that have both. The methods disagree on it if two put it in opposite orders, each by more than any stated margin, and it's otherwise too close to tell if one is within that margin. Signs are counted likewise. A percentage is null where the mean size is within the margin. Agreement between methods doesn't show that they're right.", "quantities": [{"quantity": "the threshold at 0 K of dissociative attachment, with the electron on what is lost, in eV", "methods_and_checks": ["A threshold is the least energy that an electron has to bring for the parts at rest, with no barrier or resonance calculated, and a negative one means that the step gives out energy. Single points in PySCF, in a triple-zeta basis with diffuse functions (quadruple zeta for CCSD(T)), on ωB97X-D3(BJ) structures, with a shared spin–orbit shift and, unless the value is vertical, zero-point energy. A member may never have been made. Each ion has the lowest form that any start reached. Other isomers weren't searched for, and may lie lower. Thresholds of attachment aren't checked against measurements."], "members": [{"member": "e⁻ + AsO → As + O⁻", "ωB97M-V": 3.39, "PBE0-D3(BJ)": 3.36, "r²SCAN-D4": 3.47, "B2GP-PLYP-D3(BJ)": 3.54, "CCSD(T)": 3.44}, {"member": "e⁻ + AsOBr → AsBr + O⁻", "ωB97M-V": 3.58, "PBE0-D3(BJ)": 3.56, "r²SCAN-D4": 3.67, "B2GP-PLYP-D3(BJ)": 3.76, "CCSD(T)": 3.77}, {"member": "e⁻ + AsOBr2 → AsBr2 + O⁻", "ωB97M-V": 1.79, "PBE0-D3(BJ)": 1.93, "r²SCAN-D4": 2.08, "B2GP-PLYP-D3(BJ)": 1.85, "CCSD(T)": 1.98}, {"member": "e⁻ + AsOBr3 → AsBr3 + O⁻", "ωB97M-V": 1.44, "PBE0-D3(BJ)": 1.55, "r²SCAN-D4": 1.64, "B2GP-PLYP-D3(BJ)": 1.65, "CCSD(T)": 1.76}], "agreement": {"margin": 0.05, "all methods": {"on_each_member's_sign": {"agree": 4, "disagree": 0}, "on_each_pair's_order": {"agree": 6, "disagree": 0}}, "PBE0-D3(BJ) against ωB97M-V": {"on_each_member's_sign": {"agree": 4, "disagree": 0}, "on_each_pair's_order": {"agree": 6, "disagree": 0}, "mean_difference": 0.05, "mean_absolute_difference_as_percent_of_the_mean_size": 2.9, "mean_absolute_difference_in_changes_between_members_as_percent_of_their_mean_size": 8.0}, "r²SCAN-D4 against ωB97M-V": {"on_each_member's_sign": {"agree": 4, "disagree": 0}, "on_each_pair's_order": {"agree": 6, "disagree": 0}, "mean_difference": 0.165, "mean_absolute_difference_as_percent_of_the_mean_size": 6.5, "mean_absolute_difference_in_changes_between_members_as_percent_of_their_mean_size": 9.2}, "B2GP-PLYP-D3(BJ) against ωB97M-V": {"on_each_member's_sign": {"agree": 4, "disagree": 0}, "on_each_pair's_order": {"agree": 6, "disagree": 0}, "mean_difference": 0.15, "mean_absolute_difference_as_percent_of_the_mean_size": 5.9, "mean_absolute_difference_in_changes_between_members_as_percent_of_their_mean_size": 6.0}, "CCSD(T) against ωB97M-V": {"on_each_member's_sign": {"agree": 4, "disagree": 0}, "on_each_pair's_order": {"agree": 6, "disagree": 0}, "mean_difference": 0.187, "mean_absolute_difference_as_percent_of_the_mean_size": 7.4, "mean_absolute_difference_in_changes_between_members_as_percent_of_their_mean_size": 10.1}}}, {"quantity": "the threshold at 0 K of dissociative ionisation, in eV", "methods_and_checks": ["A threshold is the least energy that an electron has to bring for the parts at rest, with no barrier or resonance calculated, and a negative one means that the step gives out energy. Single points in PySCF, in a triple-zeta basis with diffuse functions (quadruple zeta for CCSD(T)), on ωB97X-D3(BJ) structures, with a shared spin–orbit shift and, unless the value is vertical, zero-point energy. A member may never have been made. Each ion has the lowest form that any start reached. Other isomers weren't searched for, and may lie lower. The check that follows covers only the members that are marked as within it. On 16 measured thresholds of dissociative ionisation (of halomethanes, three hydrides and three carbonyls), ωB97M-V is off by a mean of 0.25 eV (2.1%), which passes the limit of 3% that was set beforehand, as do its trends."], "members": [{"member": "e⁻ + AsO → As⁺ + O + 2 e⁻", "note": "One determinant may give only part of the spin–orbit lowering of the free As⁺, so thresholds that produce it may be too high.", "ωB97M-V": 14.47, "PBE0-D3(BJ)": 14.55, "r²SCAN-D4": 14.93, "B2GP-PLYP-D3(BJ)": 14.59, "CCSD(T)": 14.63}, {"member": "e⁻ + AsOBr → AsBr⁺ + O + 2 e⁻", "ωB97M-V": 13.74, "PBE0-D3(BJ)": 13.71, "r²SCAN-D4": 13.99, "B2GP-PLYP-D3(BJ)": 13.83, "CCSD(T)": 13.9}, {"member": "e⁻ + AsOBr2 → AsBr2⁺ + O + 2 e⁻", "ωB97M-V": 11.67, "PBE0-D3(BJ)": 11.71, "r²SCAN-D4": 11.96, "B2GP-PLYP-D3(BJ)": 11.57, "CCSD(T)": 11.75}, {"member": "e⁻ + AsOBr3 → AsBr3⁺ + O + 2 e⁻", "ωB97M-V": 12.67, "PBE0-D3(BJ)": 12.55, "r²SCAN-D4": 12.71, "B2GP-PLYP-D3(BJ)": 12.73, "CCSD(T)": 12.91}], "agreement": {"margin": 0.05, "all methods": {"on_each_member's_sign": {"agree": 4, "disagree": 0}, "on_each_pair's_order": {"agree": 6, "disagree": 0}}, "PBE0-D3(BJ) against ωB97M-V": {"on_each_member's_sign": {"agree": 4, "disagree": 0}, "on_each_pair's_order": {"agree": 6, "disagree": 0}, "mean_difference": -0.0075, "mean_absolute_difference_as_percent_of_the_mean_size": 0.5, "mean_absolute_difference_in_changes_between_members_as_percent_of_their_mean_size": 7.1}, "r²SCAN-D4 against ωB97M-V": {"on_each_member's_sign": {"agree": 4, "disagree": 0}, "on_each_pair's_order": {"agree": 6, "disagree": 0}, "mean_difference": 0.26, "mean_absolute_difference_as_percent_of_the_mean_size": 2.0, "mean_absolute_difference_in_changes_between_members_as_percent_of_their_mean_size": 13.7}, "B2GP-PLYP-D3(BJ) against ωB97M-V": {"on_each_member's_sign": {"agree": 4, "disagree": 0}, "on_each_pair's_order": {"agree": 6, "disagree": 0}, "mean_difference": 0.0425, "mean_absolute_difference_as_percent_of_the_mean_size": 0.7, "mean_absolute_difference_in_changes_between_members_as_percent_of_their_mean_size": 7.3}, "CCSD(T) against ωB97M-V": {"on_each_member's_sign": {"agree": 4, "disagree": 0}, "on_each_pair's_order": {"agree": 6, "disagree": 0}, "mean_difference": 0.16, "mean_absolute_difference_as_percent_of_the_mean_size": 1.2, "mean_absolute_difference_in_changes_between_members_as_percent_of_their_mean_size": 5.1}}}, {"quantity": "the threshold at 0 K of dissociative attachment, with the electron on what remains, in eV", "methods_and_checks": ["A threshold is the least energy that an electron has to bring for the parts at rest, with no barrier or resonance calculated, and a negative one means that the step gives out energy. Single points in PySCF, in a triple-zeta basis with diffuse functions (quadruple zeta for CCSD(T)), on ωB97X-D3(BJ) structures, with a shared spin–orbit shift and, unless the value is vertical, zero-point energy. A member may never have been made. Each ion has the lowest form that any start reached. Other isomers weren't searched for, and may lie lower. Thresholds of attachment aren't checked against measurements."], "members": [{"member": "e⁻ + AsO → As⁻ + O", "ωB97M-V": 4.06, "PBE0-D3(BJ)": 3.94, "r²SCAN-D4": 4.11, "B2GP-PLYP-D3(BJ)": 4.2, "CCSD(T)": 4.12}, {"member": "e⁻ + AsOBr → AsBr⁻ + O", "ωB97M-V": 3.65, "PBE0-D3(BJ)": 3.6, "r²SCAN-D4": 3.85, "B2GP-PLYP-D3(BJ)": 3.82, "CCSD(T)": 3.78}, {"member": "e⁻ + AsOBr2 → AsBr2⁻ + O", "note": "The methods disagree on the spin of AsBr2⁻: the triplet is lower in PBE0-D3(BJ) and r²SCAN-D4, by up to 0.12 eV. The relaxed AsBr2⁻ is taken as the singlet in every method.", "ωB97M-V": 1.35, "PBE0-D3(BJ)": 1.51, "r²SCAN-D4": 1.83, "B2GP-PLYP-D3(BJ)": 1.38, "CCSD(T)": 1.42}, {"member": "e⁻ + AsOBr3 → AsBr3⁻ + O", "ωB97M-V": 0.9, "PBE0-D3(BJ)": 0.88, "r²SCAN-D4": 1.02, "B2GP-PLYP-D3(BJ)": 1.03, "CCSD(T)": 1.16}], "agreement": {"margin": 0.05, "all methods": {"on_each_member's_sign": {"agree": 4, "disagree": 0}, "on_each_pair's_order": {"agree": 6, "disagree": 0}}, "PBE0-D3(BJ) against ωB97M-V": {"on_each_member's_sign": {"agree": 4, "disagree": 0}, "on_each_pair's_order": {"agree": 6, "disagree": 0}, "mean_difference": -0.0075, "mean_absolute_difference_as_percent_of_the_mean_size": 3.5, "mean_absolute_difference_in_changes_between_members_as_percent_of_their_mean_size": 7.4}, "r²SCAN-D4 against ωB97M-V": {"on_each_member's_sign": {"agree": 4, "disagree": 0}, "on_each_pair's_order": {"agree": 6, "disagree": 0}, "mean_difference": 0.213, "mean_absolute_difference_as_percent_of_the_mean_size": 8.5, "mean_absolute_difference_in_changes_between_members_as_percent_of_their_mean_size": 11.6}, "B2GP-PLYP-D3(BJ) against ωB97M-V": {"on_each_member's_sign": {"agree": 4, "disagree": 0}, "on_each_pair's_order": {"agree": 6, "disagree": 0}, "mean_difference": 0.118, "mean_absolute_difference_as_percent_of_the_mean_size": 4.7, "mean_absolute_difference_in_changes_between_members_as_percent_of_their_mean_size": 3.7}, "CCSD(T) against ωB97M-V": {"on_each_member's_sign": {"agree": 4, "disagree": 0}, "on_each_pair's_order": {"agree": 6, "disagree": 0}, "mean_difference": 0.13, "mean_absolute_difference_as_percent_of_the_mean_size": 5.2, "mean_absolute_difference_in_changes_between_members_as_percent_of_their_mean_size": 5.6}}}]}